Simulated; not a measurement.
{"series": "Core levels after adsorption of HNMe2 on the bare nonpolar faces of hexagonal semiconductors", "what_changes": "the compound", "about": "These values are gathered from the members' own records, and the series may have further members that aren't given here. A pair of members is compared in the methods that have both. The methods disagree on it if two put it in opposite orders, each by more than any stated margin, and it's otherwise too close to tell if one is within that margin. Signs are counted likewise. A percentage is null where the mean size is within the margin. Agreement between methods doesn't show that they're right.", "quantities": [{"quantity": "N 1s binding energy from the clean face's vacuum level, in eV", "methods_and_checks": ["Plane-wave PAW DFT in VASP 6.6.1, as the difference of total energies with and without a core hole, corrected on a surface for the hole's periodic images. Each functional takes the same structure, which r²SCAN+rVV10 in our DFT code relaxed, mostly from a learned potential's proposal. Each element's binding energies are tied to one measured line, so the functionals' agreement on their size shows little, and it's their changes between members that test them. The runs have a frozen core, and on our test molecules r²SCAN's 2p shifts of Al, Si, P and S were on average 6 to 7% larger than all-electron PySCF's, by up to 0.6 eV, and some metals' were off by as large a share or more. A small shift whose initial- and final-state parts nearly cancel can be off by a larger one. A member with unlike atoms of an element gives the sort that its note names. Unless the quantity names an element, that atom can be of another element from one member to the next, as the one that binds comes first. Outside metals each face has its own zero, its vacuum level, so a change of binding energy between faces includes that of their potentials, and spectra wouldn't show it as it stands. Members can differ in their site and coverage, and their own records have the known errors."], "members": [{"member": "bare AlN(10-10)", "note": "1s of N in HNMe2, bonded to H and 2 C, and to Al of the surface; its sort is unchecked against measurements", "r²SCAN": 405.29, "HSE06": 405.34, "PBEsol": 405.36}, {"member": "bare GaN(10-10)", "note": "1s of N in HNMe2, bonded to H and 2 C, and to Ga of the surface; its sort is unchecked against measurements", "r²SCAN": 405.32, "HSE06": 405.35, "PBEsol": 405.39}], "agreement": {"margin": 0.1, "all methods": {"on_each_member's_sign": {"agree": 2, "disagree": 0}, "on_each_pair's_order": {"agree": 0, "disagree": 0, "too_close_to_tell": 1}}, "HSE06 against r²SCAN": {"on_each_member's_sign": {"agree": 2, "disagree": 0}, "on_each_pair's_order": {"agree": 0, "disagree": 0, "too_close_to_tell": 1}, "mean_difference": 0.04, "mean_absolute_difference_as_percent_of_the_mean_size": 0.0, "mean_absolute_difference_in_changes_between_members_as_percent_of_their_mean_size": null}, "PBEsol against r²SCAN": {"on_each_member's_sign": {"agree": 2, "disagree": 0}, "on_each_pair's_order": {"agree": 0, "disagree": 0, "too_close_to_tell": 1}, "mean_difference": 0.07, "mean_absolute_difference_as_percent_of_the_mean_size": 0.0, "mean_absolute_difference_in_changes_between_members_as_percent_of_their_mean_size": null}}}, {"quantity": "shift from free HNMe2's N bonded to H and 2 C, in eV", "methods_and_checks": ["Plane-wave PAW DFT in VASP 6.6.1, as the difference of total energies with and without a core hole, corrected on a surface for the hole's periodic images. Each functional takes the same structure, which r²SCAN+rVV10 in our DFT code relaxed, mostly from a learned potential's proposal. Each element's binding energies are tied to one measured line, so the functionals' agreement on their size shows little, and it's their changes between members that test them. The runs have a frozen core, and on our test molecules r²SCAN's 2p shifts of Al, Si, P and S were on average 6 to 7% larger than all-electron PySCF's, by up to 0.6 eV, and some metals' were off by as large a share or more. A small shift whose initial- and final-state parts nearly cancel can be off by a larger one. A member with unlike atoms of an element gives the sort that its note names. Unless the quantity names an element, that atom can be of another element from one member to the next, as the one that binds comes first. Outside metals each face has its own zero, its vacuum level, so a change of binding energy between faces includes that of their potentials, and spectra wouldn't show it as it stands. Members can differ in their site and coverage, and their own records have the known errors."], "members": [{"member": "bare AlN(10-10)", "note": "1s of N in HNMe2, bonded to H and 2 C, and to Al of the surface; counted from free HNMe2's N bonded to H and 2 C; its sort is unchecked against measurements", "r²SCAN": 0.43, "HSE06": 0.46, "PBEsol": 0.39}, {"member": "bare GaN(10-10)", "note": "1s of N in HNMe2, bonded to H and 2 C, and to Ga of the surface; counted from free HNMe2's N bonded to H and 2 C; its sort is unchecked against measurements", "r²SCAN": 0.46, "HSE06": 0.48, "PBEsol": 0.43}], "agreement": {"margin": 0.1, "all methods": {"on_each_member's_sign": {"agree": 2, "disagree": 0}, "on_each_pair's_order": {"agree": 0, "disagree": 0, "too_close_to_tell": 1}}, "HSE06 against r²SCAN": {"on_each_member's_sign": {"agree": 2, "disagree": 0}, "on_each_pair's_order": {"agree": 0, "disagree": 0, "too_close_to_tell": 1}, "mean_difference": 0.025, "mean_absolute_difference_as_percent_of_the_mean_size": 5.6, "mean_absolute_difference_in_changes_between_members_as_percent_of_their_mean_size": null}, "PBEsol against r²SCAN": {"on_each_member's_sign": {"agree": 2, "disagree": 0}, "on_each_pair's_order": {"agree": 0, "disagree": 0, "too_close_to_tell": 1}, "mean_difference": -0.035, "mean_absolute_difference_as_percent_of_the_mean_size": 7.9, "mean_absolute_difference_in_changes_between_members_as_percent_of_their_mean_size": null}}}, {"quantity": "C 1s binding energy from the clean face's vacuum level, in eV", "methods_and_checks": ["Plane-wave PAW DFT in VASP 6.6.1, as the difference of total energies with and without a core hole, corrected on a surface for the hole's periodic images. Each functional takes the same structure, which r²SCAN+rVV10 in our DFT code relaxed, mostly from a learned potential's proposal. Each element's binding energies are tied to one measured line, so the functionals' agreement on their size shows little, and it's their changes between members that test them. The runs have a frozen core, and on our test molecules r²SCAN's 2p shifts of Al, Si, P and S were on average 6 to 7% larger than all-electron PySCF's, by up to 0.6 eV, and some metals' were off by as large a share or more. A small shift whose initial- and final-state parts nearly cancel can be off by a larger one. A member with unlike atoms of an element gives the sort that its note names. Unless the quantity names an element, that atom can be of another element from one member to the next, as the one that binds comes first. Outside metals each face has its own zero, its vacuum level, so a change of binding energy between faces includes that of their potentials, and spectra wouldn't show it as it stands. Members can differ in their site and coverage, and their own records have the known errors."], "members": [{"member": "bare AlN(10-10)", "note": "1s of C in HNMe2, bonded to 3 H and N; its sort is unchecked against measurements", "r²SCAN": 291.48, "HSE06": 291.5, "PBEsol": 291.39}, {"member": "bare GaN(10-10)", "note": "1s of C in HNMe2, bonded to 3 H and N; its sort is unchecked against measurements", "r²SCAN": 291.49, "HSE06": 291.52, "PBEsol": 291.4}], "agreement": {"margin": 0.1, "all methods": {"on_each_member's_sign": {"agree": 2, "disagree": 0}, "on_each_pair's_order": {"agree": 0, "disagree": 0, "too_close_to_tell": 1}}, "HSE06 against r²SCAN": {"on_each_member's_sign": {"agree": 2, "disagree": 0}, "on_each_pair's_order": {"agree": 0, "disagree": 0, "too_close_to_tell": 1}, "mean_difference": 0.025, "mean_absolute_difference_as_percent_of_the_mean_size": 0.0, "mean_absolute_difference_in_changes_between_members_as_percent_of_their_mean_size": null}, "PBEsol against r²SCAN": {"on_each_member's_sign": {"agree": 2, "disagree": 0}, "on_each_pair's_order": {"agree": 0, "disagree": 0, "too_close_to_tell": 1}, "mean_difference": -0.09, "mean_absolute_difference_as_percent_of_the_mean_size": 0.0, "mean_absolute_difference_in_changes_between_members_as_percent_of_their_mean_size": null}}}, {"quantity": "shift from free HNMe2's C bonded to 3 H and N, in eV", "methods_and_checks": ["Plane-wave PAW DFT in VASP 6.6.1, as the difference of total energies with and without a core hole, corrected on a surface for the hole's periodic images. Each functional takes the same structure, which r²SCAN+rVV10 in our DFT code relaxed, mostly from a learned potential's proposal. Each element's binding energies are tied to one measured line, so the functionals' agreement on their size shows little, and it's their changes between members that test them. The runs have a frozen core, and on our test molecules r²SCAN's 2p shifts of Al, Si, P and S were on average 6 to 7% larger than all-electron PySCF's, by up to 0.6 eV, and some metals' were off by as large a share or more. A small shift whose initial- and final-state parts nearly cancel can be off by a larger one. A member with unlike atoms of an element gives the sort that its note names. Unless the quantity names an element, that atom can be of another element from one member to the next, as the one that binds comes first. Outside metals each face has its own zero, its vacuum level, so a change of binding energy between faces includes that of their potentials, and spectra wouldn't show it as it stands. Members can differ in their site and coverage, and their own records have the known errors."], "members": [{"member": "bare AlN(10-10)", "note": "1s of C in HNMe2, bonded to 3 H and N; counted from free HNMe2's C bonded to 3 H and N; its sort is unchecked against measurements", "r²SCAN": 0.08, "HSE06": 0.09, "PBEsol": -0.02}, {"member": "bare GaN(10-10)", "note": "1s of C in HNMe2, bonded to 3 H and N; counted from free HNMe2's C bonded to 3 H and N; its sort is unchecked against measurements", "r²SCAN": 0.09, "HSE06": 0.1, "PBEsol": -0.01}], "agreement": {"margin": 0.1, "all methods": {"on_each_member's_sign": {"agree": 0, "disagree": 0, "too_close_to_tell": 2}, "on_each_pair's_order": {"agree": 0, "disagree": 0, "too_close_to_tell": 1}}, "HSE06 against r²SCAN": {"on_each_member's_sign": {"agree": 0, "disagree": 0, "too_close_to_tell": 2}, "on_each_pair's_order": {"agree": 0, "disagree": 0, "too_close_to_tell": 1}, "mean_difference": 0.01, "mean_absolute_difference_as_percent_of_the_mean_size": null, "mean_absolute_difference_in_changes_between_members_as_percent_of_their_mean_size": null}, "PBEsol against r²SCAN": {"on_each_member's_sign": {"agree": 0, "disagree": 0, "too_close_to_tell": 2}, "on_each_pair's_order": {"agree": 0, "disagree": 0, "too_close_to_tell": 1}, "mean_difference": -0.1, "mean_absolute_difference_as_percent_of_the_mean_size": null, "mean_absolute_difference_in_changes_between_members_as_percent_of_their_mean_size": null}}}, {"quantity": "shift from the substrate's own line, of a surface atom that the species has changed, in eV", "methods_and_checks": ["Plane-wave PAW DFT in VASP 6.6.1, as the difference of total energies with and without a core hole, corrected on a surface for the hole's periodic images. Each functional takes the same structure, which r²SCAN+rVV10 in our DFT code relaxed, mostly from a learned potential's proposal. Each element's binding energies are tied to one measured line, so the functionals' agreement on their size shows little, and it's their changes between members that test them. The runs have a frozen core, and on our test molecules r²SCAN's 2p shifts of Al, Si, P and S were on average 6 to 7% larger than all-electron PySCF's, by up to 0.6 eV, and some metals' were off by as large a share or more. A small shift whose initial- and final-state parts nearly cancel can be off by a larger one. A member with unlike atoms of an element gives the sort that its note names. Unless the quantity names an element, that atom can be of another element from one member to the next, as the one that binds comes first. Outside metals each face has its own zero, its vacuum level, so a change of binding energy between faces includes that of their potentials, and spectra wouldn't show it as it stands. Members can differ in their site and coverage, and their own records have the known errors."], "members": [{"member": "bare AlN(10-10)", "note": "2p3/2 of surface Al bonded to 3 N, and to N of the species; its sort is unchecked against measurements", "r²SCAN": 0.24, "HSE06": 0.27, "PBEsol": 0.22}, {"member": "bare GaN(10-10)", "note": "2p3/2 of surface Ga bonded to 3 N, and to N of the species; its sort is unchecked against measurements", "r²SCAN": 0.23, "HSE06": 0.26, "PBEsol": 0.21}], "agreement": {"margin": 0.1, "all methods": {"on_each_member's_sign": {"agree": 2, "disagree": 0}, "on_each_pair's_order": {"agree": 0, "disagree": 0, "too_close_to_tell": 1}}, "HSE06 against r²SCAN": {"on_each_member's_sign": {"agree": 2, "disagree": 0}, "on_each_pair's_order": {"agree": 0, "disagree": 0, "too_close_to_tell": 1}, "mean_difference": 0.03, "mean_absolute_difference_as_percent_of_the_mean_size": 12.8, "mean_absolute_difference_in_changes_between_members_as_percent_of_their_mean_size": null}, "PBEsol against r²SCAN": {"on_each_member's_sign": {"agree": 2, "disagree": 0}, "on_each_pair's_order": {"agree": 0, "disagree": 0, "too_close_to_tell": 1}, "mean_difference": -0.02, "mean_absolute_difference_as_percent_of_the_mean_size": 8.5, "mean_absolute_difference_in_changes_between_members_as_percent_of_their_mean_size": null}}}]}